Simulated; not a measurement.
{"material": "amorphous Hf₀.₇Ga₀.₃O₁.₈₅ on InGaP₂", "family": "amorphous insulators on silicon, germanium and other cubic channels", "design": {"channel": "InGaP2", "host": "Hf", "guest": "Ga", "share": 0.3, "nitrogen": 0}, "what": "band alignment of amorphous Hf₀.₇Ga₀.₃O₁.₈₅ and InGaP₂(001), as the mean of 10 stacks", "method": "A stack is periodic, with two abrupt interfaces on InGaP₂(001), and has no native oxide, interlayer, hydrogen or fixed charge. Both of the channel's faces end in Ga and In. The insulator has just enough extra anions to take the electrons of the faces' cut bonds. The channel is an unstrained, ordered cell of eight atoms, and not a random alloy. The insulator was melted and quenched between the faces by the learned potential PET-MAD, with every mass set to 25 u, under restraints that keep the channel whole, its back bonds free of anions, the anions apart and the film unpolarised. Then r²SCAN relaxed it for up to about eight steps at one k-point, with the channel's inner planes held, and lined up the two sides by the potentials at their atoms. The insulator's edges are medians over 6 cells of the glass alone, which PET-MAD quenched and r²SCAN relaxed. They are from PBE0 with 1/ε∞ of exact exchange, in one snapshot of PET-MAD's zero-point and 300 K vibrations. The channel's edges are HSE06's at r²SCAN's lattice, with the valence edge raised as spin–orbit coupling raises r²SCAN's. The code is our DFT code, but for the channel's lattice and spin–orbit shift and the glass's ε∞, which are VASP's. The optical permittivity is from r²SCAN in VASP.", "check_against_measurements": {"summary": "This method failed its check, against internal photoemission from one group on 12 channels and photoemission from seven groups on silicon. Between channels, a change in the insulator's conduction edge over the channel's valence edge was 0.68 eV off (root mean square), where 0.5 was allowed and predicting no change gives 0.70. A change of insulator was 0.69 eV off for electrons, against 0.64, and 0.87 for holes, against 0.92. Without silica, both were about twice as far off as predicting no change. Against internal photoemission, the conduction edges of insulators other than silica lay 0.5 eV too low on silicon, on average, and 0.5 eV too high on germanium. Barriers for holes were 0.7 eV too high on average, and Al₂O₃'s and HfO₂'s on silicon 0.9 to 2.3 eV too high. Nine of the alloy channels weren't compared, SiGe among them. The channel's gap, which the barrier for electrons subtracts, is unchecked, as are the density, the permittivity and the bonds.", "properties": {}}, "caveats": ["The potential feels no long-range field, and it sets where the ions near the interface end up, and so the interface's dipole. Melting eight pairs again in r²SCAN moved their mean barriers by up to 0.7 eV, and the standard errors leave that out.", "A stack has a gap if r²SCAN gives it over 0.3 eV at its one k-point. The others are averaged in, and the mean is unsound if they are the majority.", "By our own rule, a cell is partly crystallised if its cations' strongest Bragg peak is over half a perfect crystal's. Glassy ones have 0.15 to 0.4 of it, and some lie between.", "The hybrid's gaps of these glasses can miss those of real films by about 2 eV either way. Silica's is 9.9 eV against a measured 8.9 (Afanas'ev and Stesmans, 2000)."], "percent_of_stacks_with_a_gap": 100.0, "channel_gap_ev": 1.741, "values": {"electron_barrier_ev": 1.644, "hole_barrier_ev": 2.582, "insulator_gap_ev": 5.968, "density_g_cm3": 7.637, "optical_permittivity": 3.803}, "standard_errors_of_sampling": {"electron_barrier_ev": 0.076, "hole_barrier_ev": 0.078, "insulator_gap_ev": 0.044, "density_g_cm3": 0.158, "optical_permittivity": 0.073}, "standard_deviation_between_stacks_ev": 0.153, "with_the_glass_edges_from": {"r2scan": {"electron_barrier_ev": 0.949, "hole_barrier_ev": 1.555}, "hse06": {"electron_barrier_ev": 1.314, "hole_barrier_ev": 2.275}, "dielectric_dependent_pbe0_at_rest": {"electron_barrier_ev": 1.704, "hole_barrier_ev": 2.747}}, "partly_crystallised_but_counted_with_the_rest": {"stacks": "0 of 10", "cells_of_the_glass": "0 of 6"}, "definitions": "The barrier for holes is the channel's valence edge less the insulator's, and that for electrons is the insulator's conduction edge less the channel's. By our own rule, the glass's valence edge passes over one filled level for every 20 anions, which in oxides usually puts it 0.2 to 0.7 eV under the highest, and with nitrogen can put it further. Its conduction edge passes over up to as many empty levels that are spread over fewer than ten atoms.", "run_times": ["r²SCAN and HSE06 on the channel's crystal in our DFT code (8 atoms): 85 s on 16 vCPUs (Intel Xeon).", "melt, quench and vibrations of the glass with PET-MAD, 6 runs (114 atoms): 1,248 to 3,515 s each on 4 vCPUs (AMD EPYC, Intel Xeon).", "r²SCAN relaxation of the glass in our DFT code, 6 runs (114 atoms): 141 to 385 s each on 16 vCPUs (AMD EPYC).", "levels of the glass in our DFT code, once with HSE06 and twice with dielectric-dependent PBE0, 6 runs (114 atoms): 635 to 1,113 s each on 16 vCPUs (AMD EPYC, Intel Xeon).", "melt and quench of the insulator on the channel with PET-MAD, 10 runs (234 atoms): 685 to 1,443 s each on 16 vCPUs (AMD EPYC, Intel Xeon).", "r²SCAN relaxation of the stack in our DFT code, 10 runs (234 atoms): 207 to 886 s each on 16 vCPUs (AMD EPYC, Intel Xeon)."]}